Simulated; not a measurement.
{"material": "amorphous SiO₂/largely crystalline HfO₂ with an oxide layer of 75% Nd and 25% Dy", "family": "dipole layers between amorphous silica and largely crystalline hafnia", "design": {"dopant": "Dy", "codopant": "Nd", "share": 75}, "added_cations_1e14_per_cm2": {"Dy": 1.81, "Nd": 5.44}, "method": "Learned potentials made this structure. NEP89 quenched the two films, and PET-MAD relaxed them, and then, with every mass set to 25 u, melted the middle of the stack at 5000 K, held it at 3200 K for 4.5 ps, cooled it to 1400 K in 9 ps and then to 100 K, and relaxed it. r²SCAN in our DFT code at 500 eV (PAW, Γ point, dipole correction) then relaxed it for up to 12 steps, towards 0.12 eV/Å. Atoms tagged 0 stayed where the potentials put them, and those tagged 2 moved as one body. The undoped stacks' and crystalline oxides' values were calculated beforehand in our DFT code, with the same PAW files. A threshold shift is the vacuum step of a blank, which is the same stack with a layer of HfO₂, less this stack's. The learned potential is poor for open 4f shells, so it melted Y in place of Dy, and only the DFT relaxation tells the two apart. There Dy is trivalent, with its 4f electrons held in the core, so their levels are left out of the gap. The learned potential is poor for open 4f shells, so it melted La in place of Nd, and only the DFT relaxation tells the two apart. There Nd is trivalent, with its 4f electrons held in the core, so their levels are left out of the gap.", "check_against_measurements": "This method missed its check: for six elements, differences between mean shifts were 0.32 V off, where 0.25 was allowed and predicting no change gives 0.44. That supports a large change's direction, and not its size. The other quantities are unchecked. Measured with Dy alone, in other stacks: about −0.25 V from a 1 nm cap, of which an unknown share reached the interface (Van Elshocht et al., Journal of Vacuum Science and Technology B 27, 209, 2009). No measured shift was compared for Nd.", "limits": "There is no silicon channel, gate metal or fixed charge, and the layer was put at the interface by hand. The potentials have no explicit long-range electrostatics. PET-MAD's energies favour large dipoles more than r²SCAN's do, so it probably exaggerates differences between layers. The slab's free faces can set its gap. The melt's height is fixed by an assumed volume for each oxide, which the added thickness mostly repeats.", "note": "This is one small glass. Its step scatters from glass to glass by 0.6 to 1.2 V, depending on the layer, so only the mean of many is a prediction. A state's shares are as our DFT code divides it among the atoms, and another division would give other shares.", "caution": "Some of these results are doubtful; see the notes after them.", "zero_of_the_shifts": "The blank only adds HfO₂ to HfO₂, which should shift nothing, yet its vacuum step lies 0.26 ± 0.05 V from that of the stack with no layer, for an unknown cause. So the zero of these shifts is unsure by about that much, and those from the blank were mostly more negative than the measured ones.", "threshold_shift_of_all_cells_V": {"mean": -0.584, "standard_error": 0.072, "cells": 128, "mean_from_the_stack_with_no_layer": -0.319}, "r2SCAN": {"vacuum_step_hafnia_less_silica_eV": 0.099, "slab_gap_eV": 3.94, "highest_filled_state_shares": {"O": 0.95, "Si": 0.04, "Hf": 0.0, "Nd": 0.01, "Dy": 0.0}, "lowest_empty_state_shares": {"O": 0.7, "Si": 0.24, "Hf": 0.01, "Nd": 0.04, "Dy": 0.0}, "threshold_shift_V": -2.485, "largest_force_left_eV_per_angstrom": 0.56, "dopants": {"Dy": {"effective_coordination_number": 6.73, "oxygen_bond_angstrom": 2.304, "share_of_its_oxygens_on_Si": 0.08, "share_of_its_oxygens_on_Hf": 0.92}, "Nd": {"effective_coordination_number": 5.98, "oxygen_bond_angstrom": 2.414, "share_of_its_oxygens_on_Si": 0.46, "share_of_its_oxygens_on_Hf": 0.5}}, "Si_O_Si_bridges": 42, "oxygens_on_one_Si": 11, "O_O_bonds": 0}, "structure_from_the_learned_potentials": {"cell_angstrom": [10.5, 10.5, 29.0], "elements": "O Si Si Si O O O Si O O O Si Si O Si O Si Si Si O Si O O Si O O O Si Si O O O O O Si O O Si O O Si O O O O Si O O Si O O O O Si O Si O O O Si Si O O Si O O O O O O O O Hf O O Hf O O O O Hf O O Hf Hf O Hf O O O Hf O Hf O O O O O Hf O Hf O O O Hf O O Hf O O Hf Hf O O Hf O O O O Hf Hf O O O O Hf O Hf O O Hf O O O Hf O O O Hf O Hf O O Hf O O Nd Nd O Dy O O Nd Nd O O Nd Dy Nd O O O O O", "tags": "11100011111001000110111001011001110001011000001100101011000001110010000121212211121221122211111221212111221211112122221122111122221211222222112111111111111111111111", "positions_angstrom": [[4.855, 2.846, 11.711], [3.414, 3.106, 10.976], [6.407, 7.373, 8.976], [1.159, 3.825, 5.813], [6.919, 7.622, 5.828], [6.469, 1.469, 6.05], [0.084, 4.33, 9.844], [0.856, 4.861, 11.228], [1.766, 10.464, 18.267], [8.239, 10.113, 10.873], [5.428, 8.435, 9.979], [8.874, 3.632, 6.138], [10.361, 4.846, 8.313], [3.512, 9.641, 11.177], [3.841, 4.795, 5.616], [1.033, 4.197, 7.399], [7.846, 0.888, 6.727], [8.226, 0.906, 9.879], [4.454, 9.864, 9.889], [4.77, 3.497, 5.217], [6.085, 7.583, 11.459], [7.341, 2.04, 10.664], [4.452, 5.286, 14.474], [8.081, 8.376, 6.712], [1.217, 0.791, 8.049], [8.821, 4.759, 15.437], [1.856, 8.238, 7.23], [4.636, 6.817, 13.958], [0.38, 0.05, 9.218], [8.982, 2.022, 6.431], [10.392, 9.069, 8.682], [4.956, 6.879, 12.313], [8.513, 10.303, 13.681], [9.604, 8.294, 12.415], [2.26, 1.358, 6.947], [3.602, 4.779, 7.215], [3.718, 9.927, 8.44], [8.464, 9.389, 12.344], [2.317, 4.683, 5.024], [9.797, 1.19, 9.63], [5.926, 1.612, 11.413], [7.567, 8.204, 8.271], [1.594, 2.268, 5.798], [10.159, 4.002, 5.186], [4.715, 6.122, 5.295], [6.066, 3.047, 6.1], [2.186, 3.903, 11.619], [5.379, 0.63, 10.168], [0.318, 7.854, 7.706], [0.245, 6.421, 8.479], [1.101, 10.2, 10.625], [8.157, 9.908, 6.171], [10.376, 4.694, 12.504], [4.162, 3.597, 8.158], [1.392, 6.367, 11.26], [2.256, 0.999, 14.604], [7.372, 3.883, 5.576], [3.384, 2.216, 7.759], [7.768, 0.681, 8.313], [3.17, 9.232, 7.063], [5.41, 7.195, 6.304], [3.892, 3.945, 9.673], [6.824, 6.612, 10.349], [2.342, 0.27, 11.468], [5.585, 6.609, 7.82], [2.811, 0.039, 6.17], [2.82, 1.615, 10.702], [9.612, 7.793, 6.585], [8.996, 4.578, 7.461], [4.389, 8.449, 6.373], [5.712, 3.369, 7.672], [4.414, 7.088, 18.157], [4.126, 10.487, 23.547], [9.45, 8.718, 19.888], [5.598, 10.488, 22.162], [3.023, 0.006, 19.768], [2.833, 8.745, 23.92], [8.118, 6.987, 21.968], [9.561, 0.027, 17.851], [4.517, 10.36, 18.231], [0.294, 5.231, 18.75], [8.121, 3.488, 21.969], [6.944, 7.12, 18.284], [4.126, 3.488, 23.55], [6.71, 5.241, 22.454], [4.242, 8.718, 20.175], [8.278, 3.45, 19.928], [5.593, 6.989, 22.16], [0.027, 1.738, 23.97], [0.026, 8.739, 23.973], [7.913, 3.445, 16.619], [10.196, 8.524, 15.956], [5.821, 1.502, 18.482], [6.524, 5.047, 16.591], [9.038, 1.982, 15.796], [2.872, 10.489, 21.962], [5.274, 8.737, 23.976], [1.754, 8.694, 20.248], [9.378, 3.488, 23.551], [9.466, 5.196, 20.237], [1.459, 5.242, 22.448], [9.456, 1.751, 19.932], [4.188, 5.223, 19.967], [1.571, 3.688, 18.23], [1.463, 1.74, 22.447], [0.342, 6.991, 22.157], [6.809, 3.406, 18.511], [6.713, 1.738, 22.456], [1.699, 6.772, 18.242], [6.946, 1.674, 20.309], [5.649, 8.734, 18.786], [8.319, 6.982, 19.851], [5.598, 3.489, 22.163], [6.98, 10.358, 18.469], [1.462, 8.74, 22.446], [0.347, 10.49, 22.157], [0.024, 5.24, 23.973], [5.271, 5.239, 23.976], [1.112, 5.591, 15.115], [3.001, 3.574, 19.722], [9.376, 6.989, 23.55], [8.124, 10.482, 21.97], [6.93, 5.296, 20.222], [7.581, 9.37, 16.014], [1.659, 5.27, 20.325], [8.439, 10.47, 19.826], [2.87, 3.49, 21.966], [9.38, 10.486, 23.549], [8.084, 5.241, 23.924], [8.087, 1.74, 23.925], [9.35, 10.343, 15.684], [2.83, 5.244, 23.919], [1.768, 1.776, 20.258], [3.756, 0.635, 15.109], [6.711, 8.739, 22.453], [2.866, 6.998, 21.964], [0.345, 3.491, 22.158], [2.834, 1.741, 23.919], [4.123, 6.99, 23.548], [5.274, 1.738, 23.976], [3.037, 7.027, 19.859], [6.035, 0.884, 12.809], [8.084, 8.738, 23.926], [5.674, 5.308, 18.445], [6.219, 1.988, 16.471], [3.2, 7.525, 14.27], [0.085, 3.595, 14.463], [8.041, 6.994, 16.056], [9.526, 6.713, 18.129], [0.376, 8.702, 18.175], [2.315, 2.653, 14.623], [5.817, 7.588, 14.757], [4.517, 3.134, 15.363], [5.909, 10.038, 14.649], [0.874, 0.601, 15.34], [2.074, 0.435, 13.028], [2.88, 6.114, 16.282], [0.456, 1.713, 18.327], [0.904, 7.208, 13.277], [6.955, 8.669, 20.361], [4.207, 1.946, 19.613], [6.954, 8.564, 12.355], [4.142, 4.13, 17.574], [9.379, 3.712, 18.097]]}, "structure_after_r2SCAN": {"cell_angstrom": [10.5, 10.5, 29.0], "elements": "O Si Si Si O O O Si O O O Si Si O Si O Si Si Si O Si O O Si O O O Si Si O O O O O Si O O Si O O Si O O O O Si O O Si O O O O Si O Si O O O Si Si O O Si O O O O O O O O Hf O O Hf O O O O Hf O O Hf Hf O Hf O O O Hf O Hf O O O O O Hf O Hf O O O Hf O O Hf O O Hf Hf O O Hf O O O O Hf Hf O O O O Hf O Hf O O Hf O O O Hf O O O Hf O Hf O O Hf O O Nd Nd O Dy O O Nd Nd O O Nd Dy Nd O O O O O", "tags": "11100011111001000110111001011001110001011000001100101011000001110010000121212211121221122211111221212111221211112122221122111122221211222222112111111111111111111111", "positions_angstrom": [[4.852, 2.787, 11.734], [3.415, 3.058, 10.958], [6.409, 7.366, 8.973], [1.159, 3.825, 5.813], [6.919, 7.622, 5.828], [6.469, 1.469, 6.05], [0.079, 4.264, 9.795], [0.858, 4.822, 11.158], [1.536, 9.827, 17.561], [8.117, 9.753, 10.584], [5.354, 8.399, 9.901], [8.874, 3.632, 6.138], [10.361, 4.846, 8.313], [3.536, 9.616, 11.205], [3.841, 4.795, 5.616], [1.033, 4.197, 7.399], [7.846, 0.888, 6.727], [8.201, 0.727, 9.89], [4.438, 9.841, 9.888], [4.77, 3.497, 5.217], [5.874, 7.504, 11.391], [7.398, 1.827, 10.817], [4.3, 4.896, 13.94], [8.081, 8.376, 6.712], [1.217, 0.791, 8.049], [8.429, 4.104, 14.633], [1.856, 8.238, 7.23], [4.26, 6.495, 13.71], [0.383, 0.029, 9.204], [8.982, 2.022, 6.431], [10.392, 9.069, 8.682], [4.642, 6.818, 12.091], [8.686, 10.191, 13.137], [9.18, 7.745, 12.264], [2.26, 1.358, 6.947], [3.602, 4.779, 7.215], [3.718, 9.927, 8.44], [8.332, 9.051, 12.075], [2.317, 4.683, 5.024], [9.77, 1.084, 9.727], [5.922, 1.514, 11.48], [7.567, 8.204, 8.271], [1.594, 2.268, 5.798], [10.159, 4.002, 5.186], [4.715, 6.122, 5.295], [6.066, 3.047, 6.1], [2.157, 3.823, 11.548], [5.389, 0.58, 10.207], [0.318, 7.854, 7.706], [0.245, 6.421, 8.479], [1.163, 10.117, 10.538], [8.157, 9.908, 6.171], [10.341, 4.595, 12.385], [4.162, 3.597, 8.158], [1.354, 6.318, 11.244], [2.208, 0.956, 14.476], [7.372, 3.883, 5.576], [3.384, 2.216, 7.759], [7.768, 0.681, 8.313], [3.17, 9.232, 7.063], [5.41, 7.195, 6.304], [3.94, 3.907, 9.684], [6.753, 6.582, 10.34], [2.332, 0.222, 11.422], [5.585, 6.609, 7.82], [2.811, 0.039, 6.17], [2.863, 1.555, 10.655], [9.612, 7.793, 6.585], [8.996, 4.578, 7.461], [4.389, 8.449, 6.373], [5.712, 3.369, 7.672], [4.158, 6.341, 17.448], [3.822, 9.836, 22.788], [9.172, 8.082, 19.145], [5.294, 9.838, 21.403], [2.781, -0.635, 19.027], [2.53, 8.094, 23.16], [7.815, 6.336, 21.208], [9.341, -0.606, 17.191], [4.276, 9.716, 17.456], [0.047, 4.653, 17.899], [7.818, 2.837, 21.21], [6.68, 6.466, 17.518], [3.822, 2.837, 22.79], [6.406, 4.59, 21.694], [3.958, 8.071, 19.399], [8.088, 2.836, 19.2], [5.29, 6.338, 21.401], [-0.277, 1.086, 23.211], [-0.277, 8.088, 23.213], [7.721, 2.801, 15.946], [10.41, 8.193, 15.157], [5.547, 0.894, 17.77], [6.276, 4.394, 15.868], [8.928, 1.434, 15.203], [2.569, 9.838, 21.202], [4.97, 8.086, 23.216], [1.469, 8.032, 19.502], [9.074, 2.837, 22.791], [9.209, 4.61, 19.42], [1.156, 4.591, 21.689], [9.176, 1.133, 19.16], [3.9, 4.523, 19.215], [1.405, 3.123, 17.448], [1.16, 1.089, 21.687], [0.038, 6.34, 21.398], [6.628, 2.763, 17.798], [6.41, 1.087, 21.696], [1.478, 6.15, 17.525], [6.656, 1.001, 19.546], [5.356, 8.064, 18.013], [8.059, 6.372, 19.092], [5.294, 2.838, 21.404], [6.708, 9.715, 17.659], [1.158, 8.089, 21.686], [0.043, 9.839, 21.397], [-0.279, 4.588, 23.213], [4.968, 4.588, 23.216], [0.535, 4.957, 15.146], [2.704, 2.891, 19.04], [9.072, 6.338, 22.79], [7.82, 9.831, 21.21], [6.657, 4.664, 19.49], [7.638, 8.711, 15.246], [1.356, 4.614, 19.566], [8.164, 9.843, 19.05], [2.567, 2.84, 21.206], [9.077, 9.835, 22.79], [7.781, 4.59, 23.164], [7.783, 1.09, 23.165], [9.255, 9.838, 15.095], [2.527, 4.593, 23.16], [1.474, 1.151, 19.505], [3.669, 0.435, 14.845], [6.408, 8.088, 21.694], [2.563, 6.347, 21.204], [0.042, 2.84, 21.398], [2.531, 1.09, 23.159], [3.819, 6.339, 22.789], [4.971, 1.087, 23.216], [2.77, 6.362, 19.123], [5.904, 0.913, 12.951], [7.781, 8.087, 23.166], [5.43, 4.624, 17.76], [6.152, 1.293, 15.767], [2.75, 6.905, 14.112], [-0.098, 3.069, 14.072], [7.644, 6.284, 15.392], [9.243, 6.148, 17.302], [0.2, 8.066, 17.488], [2.366, 2.604, 14.401], [5.398, 7.291, 14.56], [4.755, 2.696, 14.458], [5.707, 9.71, 14.544], [0.831, 0.674, 15.244], [1.889, 0.455, 12.916], [2.655, 5.007, 15.794], [0.253, 1.112, 17.531], [0.501, 6.738, 13.396], [6.656, 8.02, 19.586], [3.923, 1.266, 18.913], [6.676, 8.552, 12.292], [4.09, 3.308, 16.832], [9.198, 3.108, 17.344]]}, "notes_on_the_results": {"known_limit": "Where our DFT code holds a lanthanide's 4f shell in the core, it uses pslibrary's PAW files with an added f projector. That projector was set by agreement with VASP, so a repeat in VASP isn't wholly independent. "}, "run_times": ["melt and quench of 2 cells with the learned potential PET-MAD, 64 runs (164 atoms): 2,217 to 6,336 s each on 4 vCPUs (AMD EPYC, Intel Xeon).", "r²SCAN relaxation in our DFT code, 128 runs (164 atoms): 153 to 1,060 s each on 16 vCPUs (AMD EPYC, Intel Xeon).", "HSE06 single point in our DFT code, 4 runs (164 atoms): 430 to 1,171 s each on 16 vCPUs (AMD EPYC, Intel Xeon)."]}